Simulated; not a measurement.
{"formula": "Mg4In7Bi", "space_group": "C2/m", "property": "orbital make-up of the electronic states", "method": {"name": "r²SCAN, with Löwdin's projections of the states", "program": "our DFT code", "known_error": "In our tests on 61 crystals, our DFT code and VASP agreed within 0.05 eV on a centre and 1 point on a share nine times in ten, but another choice of orbitals often changes a share by 10 to 60% of itself, and typically moves a centre by 0.1 eV, or by 0.3 for an early metal's d and 0.7 for a metal's p."}, "notes": ["Our DFT code projects the states on free atoms' orbitals, made orthogonal by Löwdin's method, and our own script averages over energy, so counts and shares are approximate.", "A shell's centre is the mean energy of the middle 80% of its filled states, over all its element's atoms, and its marks are the means around their 10% and 90% points. Its count includes its share of the bonds, so a formally empty shell has one too.", "Energies are from the Fermi level, and states are counted down to −17 eV. A shell may have gaps between its marks, so its centre is a mean and needn't be a level. Weight in a distant band can pull a mark far out, and the centre too.", "Densities of states are of both spins, and are converged to about 5%, except beside narrow peaks and in dips. Those at the Fermi level are averaged over about 0.1 eV, so beside a steep edge they take in its tail.", "The rest of the states lies in shells that aren't named, such as most elements' outer s, or in no orbital, as between the atoms. Most metals' empty p shells aren't projected on, so their neighbours' counts and shares take in part of that weight.", "These states are calculated without spin–orbit coupling, which would split Bi 6p and In 5p."], "structure": {"cell": {"a": 10.61, "b": 4.388, "c": 14.115, "beta": 114.51}, "sites": [["Mg", "4i", 0.3487, 0, 0.0813], ["Mg", "4i", 0.3565, 0, 0.3207], ["In", "2a", 0, 0, 0], ["In", "4i", 0.0288, 0, 0.2366], ["In", "4i", 0.3042, 0, 0.8454], ["In", "4i", 0.3267, 0, 0.5979], ["Bi", "2c", 0, 0, 0.5]], "relaxed_in": "r²SCAN", "starting_structure": "a calculated one from the Alexandria database"}, "values": {"filled_shells": {"In 5s": {"electrons_per_atom": 1.4, "centre_eV": -4.99, "lower_mark_eV": -8.3, "upper_mark_eV": -1.1}, "In 5p": {"electrons_per_atom": 2.2, "centre_eV": -3.24, "lower_mark_eV": -7.4, "upper_mark_eV": -0.6}, "Bi 6s": {"electrons_per_atom": 1.8, "centre_eV": -10.81, "lower_mark_eV": -11.8, "upper_mark_eV": -4.3}, "Bi 6p": {"electrons_per_atom": 3.5, "centre_eV": -2.78, "lower_mark_eV": -6.1, "upper_mark_eV": -0.6}}, "states_at_the_fermi_level_per_eV_per_atom": 0.37, "mean_states_per_eV_per_atom_in_ranges_from_the_fermi_level": {"−1.5 to 0 eV": 0.41, "−0.3 to 0 eV": 0.39, "0 to 0.3 eV": 0.37, "0 to 1.5 eV": 0.42}, "shares_at_the_fermi_level_percent": {"In 5p": 56, "In 5s": 18, "Bi 6p": 10, "Bi 6s": 1, "the rest": 16}, "states_at_the_fermi_level_per_eV_per_atom_of_its_element": {"In 5s": 0.11, "In 5p": 0.35, "Bi 6s": 0.035, "Bi 6p": 0.42}}, "ground_state": {"method": "r²SCAN", "program": "our DFT code", "energy_above_hull_meV_per_atom": 80, "magnetic_order": "none"}, "notes_on_the_results": {"notes": ["Within 1.5 eV of the Fermi level the density of states, per eV and atom and averaged over about 0.1 eV, is highest (0.46) at +1.35 eV. Within 1.5 eV of the Fermi level it is lowest (0.37) at the Fermi level."]}, "run_times": {"this_property": ["Our DFT code, r²SCAN single point with density of states (12 atoms, 9×9×9 k-mesh, 16×16×16 k-mesh for the density of states): 4.7 min on 16 vCPUs (Intel Xeon)."]}}